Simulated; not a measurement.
{"formula": "Fe2P2O7", "space_group": "P-1", "property": "band gap and magnetic moments under pressure", "method": {"name": "r²SCAN+U (U = 2.5 eV on Fe), from cells of slightly less and more volume with the shape and atoms relaxed, at 0 K", "program": "dft", "known_error": "In our tests of r²SCAN on nine mostly stiff crystals without moments, the gap's dE/d ln V was on average 1.0 eV from the measured one and its dE/dP 7 meV per GPa, though a soft crystal's error per GPa can be many times that, and those tests say nothing of a magnet's slopes."}, "notes": ["The remaining notes are on the crystal's structure and ground state.", "In our tests on oxides, the gap in r²SCAN with a U missed measured ones by 0.5 eV on average, and was about as often too wide as too narrow.", "r²SCAN+U can choose the wrong magnetic order, or give one to a crystal that really has none."], "caution": "Some of these results are doubtful; see the notes after them.", "structure": {"cell": {"a": 4.502, "b": 5.254, "c": 5.525, "alpha": 103.67, "beta": 97.92, "gamma": 99.14}, "sites": [["Fe", "2i", 0.4825, 0.3184, 0.6994], ["P", "2i", 0.0915, 0.7843, 0.7868], ["O", "1a", 0, 0, 0], ["O", "2i", 0.2125, 0.3812, 0.3699], ["O", "2i", 0.2761, 0.9355, 0.6356], ["O", "2i", 0.2788, 0.6226, 0.9196]], "relaxed_in": "r²SCAN+U (U = 2.5 eV on Fe)", "starting_structure": "a measured one from the Crystallography Open Database"}, "values": {"gap_slope_with_pressure_meV_per_GPa": null, "gap_slope_with_log_volume_eV": null, "least_direct_gap_slope_with_log_volume_eV": null, "log_moment_slope_with_log_volume": 0.04, "hydrostatic_bulk_modulus_GPa": 93.8}, "ground_state": {"method": "r²SCAN+U", "program": "dft", "energy_above_hull_meV_per_atom": 0, "band_gap_eV": 3.49, "magnetic_order": "antiferromagnetic"}, "notes_on_the_results": {"notes": ["With 2% less and more volume (steps of 0.02 in ln V), and the shape and atoms relaxed, in the same magnetic order, the pressure changes by +2.19 and −1.56 GPa, which is a bulk modulus of 93.8 GPa. Each 1% of volume changes a by 0.41%, b by −0.03% and c by 0.71%, and the angles too.", "The r²SCAN+U gap changes by −51 meV when squeezed and by +7 meV when stretched. Those make no single slope. The squeezed side alone gives a dE/d ln V of 2.57 eV and the stretched side 0.34, and neither counts as a result.", "The least direct gap changes by −45 meV when squeezed and by +7 meV when stretched. Those make no single slope. The squeezed side alone gives a dE/d ln V of 2.27 eV and the stretched side 0.37, and neither counts as a result.", "The integral of the spin density's size, which is 0.72 μB per atom, changes by −0.07% when squeezed and by +0.09% when stretched, so d ln m/d ln V is 0.04.", "The remaining notes are on the crystal's structure and ground state.", "The crystal's relaxation began in space group P1 with 11 atoms in the primitive cell, and ended within 0.03 Å of the higher symmetry of space group P-1."]}, "run_times": {"this_property": ["r²SCAN+U relaxation in a fixed cell, 11 runs (22 atoms, 180 k-points, spin-polarised): from 26 s (1 step) to 1.8 min (6 steps) on 16 vCPUs (AMD EPYC), summing to 12 min.", "r²SCAN+U single point with band energies, 3 runs (22 atoms, 180 k-points, spin-polarised): from 29 s (bands at 86 k-points) to 44 s (bands at 97 k-points) on 16 vCPUs (AMD EPYC), summing to 1.8 min.", "Together these used 3.8 vCPU-hours."]}}